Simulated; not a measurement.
{"formula": "CoPS3", "space_group": "C2/m", "property": "sound speeds, the Debye temperature, and rough estimates of the thermal conductivity", "method": {"name": "Christoffel's equation for sound, starting from the crystal as relaxed in r²SCAN+D3", "program": "dft", "run_in": "r²SCAN+D3", "by_quantity": ["Debye temperature, longitudinal speed of sound, transverse speed of sound: r²SCAN+D3, from the elastic constants"], "in_general": "The elastic constants, from strained cells in the ground state's own method, give the speeds and the Debye temperature. Cahill's model gives the conductivity of a glass, and Slack's formula a rough one for the crystal, with no scattering calculated and the anharmonicity guessed from Poisson's ratio. In our test on 51 measured crystals, with r²SCAN's elastic constants, Slack's was typically off by a factor of 2.6, either way. The ground state's own program gives the stresses. Our own scripts fit the elastic constants to them, and apply the published formulas."}, "caution": "Some of these results are doubtful; see the notes after them.", "structure": {"cell": {"a": 5.861, "b": 10.194, "c": 6.589, "beta": 107.49}, "sites": [["Co", "4g", 0, 0.169, 0], ["P", "4i", 0.4414, 0, 0.8273], ["S", "4i", 0.243, 0, 0.2416], ["S", "8j", 0.2487, 0.1689, 0.7561]], "relaxed_in": "r²SCAN+D3", "starting_structure": "a calculated one from the Materials Project"}, "values": {"longitudinal_sound_speed_of_a_polycrystal_in_km/s": 4.68, "shear_sound_speed_of_a_polycrystal_in_km/s": 2.69, "Debye_mean_of_the_sound_speeds_in_km/s": 2.64, "highest_sound_speed_in_any_direction_in_km/s": 6.71, "lowest_sound_speed_in_any_direction_in_km/s": 1.59, "acoustic_impedance_of_a_polycrystal_in_MRayl": 15.4, "Debye_temperature_from_the_elastic_constants_in_K": 296, "least_lattice_thermal_conductivity_at_300_K_by_Cahill's_model_in_W/(m_K)": 0.73, "lattice_thermal_conductivity_at_300_K_by_Slack's_formula_in_W/(m_K)": 2.6}, "notes_on_the_results": {"notes": ["Sound, from the elastic constants by the DFT code's r²SCAN+D3: in a polycrystal 4.68 km/s lengthwise and 2.69 in shear, from a bulk modulus of 40.3 GPa, a shear modulus of 23.9 GPa and a density of 3.29 g/cm³. Its acoustic impedance is 15.4 MRayl.", "The three waves' speeds in km/s are 6.55, 3.80 and 1.73 along a; 6.71, 3.81 and 1.59 along b; 3.41, 2.45 and 1.99 along c. Over all directions they range from 1.59 to 6.71.", "Debye temperature: 296 K, from a mean speed of 2.64 km/s, which is over the single crystal's directions and weights the slowest waves most.", "Cahill's model gives 0.73 W/(m K) at 300 K for the conductivity that its lattice would have as a glass, which is roughly the least that it could have.", "Slack's formula gives 2.6 W/(m K) at 300 K, for 10 atoms in the primitive cell and a Grüneisen parameter of 1.51, which is only guessed from Poisson's ratio, 0.25. No scattering of phonons was calculated."], "on_the_method": {"caveats": ["D3's coefficients change steeply with this crystal's size, which may have given it a false cell, energy, modulus or magnetic order."]}}, "run_times": {"this_calculation": ["r²SCAN+D3 relaxation in a fixed cell for the elastic constants, 9 runs (20 atoms, 147 k-points, spin-polarised): from 18 s (1 step) to 91 s (5 steps) on 16 vCPUs, summing to 8.0 min.", "r²SCAN+D3 single point for the elastic constants (20 atoms, 147 k-points, spin-polarised): 25 s on 16 vCPUs (Intel Xeon).", "Together these used 2.2 vCPU-hours."]}}